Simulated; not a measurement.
{"formula": "Sr4Ca3Sn3N2", "space_group": "Cmmm", "property": "Mössbauer parameters", "of": {"nucleus": "119Sn"}, "method": {"name": "r²SCAN", "program": "dft", "known_error": "In our tests its isomer shifts missed 27 measured ones by 0.12 mm/s on average, and its splittings were typically a quarter off, and too large for tin(II)."}, "notes": ["The parameters are for atoms at rest. Velocities are for the γ ray of 23.87 keV. The splitting has the sign of eQVzz, for the excited level's tabulated quadrupole moment Q of −132 mb (Stone, IAEA, INDC(NDS)-0833, 2021). A site's number counts its element's sites in the structure's order.", "The isomer shift is against CaSnO₃ or SnO₂, from the density at the nucleus by a straight line that is fitted to the measured shifts of 27 sites. How well it ranks similar crystals hasn't been tested.", "Spin–orbit coupling is left out, which can move the gradients at and beside Sn. In our tests it moved some heavy elements' by next to nothing, and Bi's in Bi₂Se₃ by over half."], "structure": {"cell": {"a": 5.144, "b": 25.248, "c": 5.016}, "sites": [["Sr", "4i", 0, 0.1961, 0], ["Sr", "4i", 0, 0.4045, 0], ["Ca", "2a", 0, 0, 0], ["Ca", "4j", 0, 0.0887, 0.5], ["Sn", "2c", 0.5, 0, 0.5], ["Sn", "4j", 0, 0.2899, 0.5], ["N", "4i", 0, 0.0984, 0]], "relaxed_in": "r²SCAN", "starting_structure": "a calculated one from the Open Quantum Materials Database"}, "values": {"sites": {"Sn1": {"isomer_shift_mm_per_s": 1.71, "quadrupole_splitting_mm_per_s": 0.34, "Vzz_1e21_V_per_m2": -4.06, "asymmetry": 0.28, "Vzz_axis": "along c"}, "Sn2": {"isomer_shift_mm_per_s": 2.1, "quadrupole_splitting_mm_per_s": 2.53, "Vzz_1e21_V_per_m2": -29.7, "asymmetry": 0.41, "Vzz_axis": "along c"}}, "mean_isomer_shift_mm_per_s": 1.97}, "ground_state": {"method": "r²SCAN", "program": "dft", "energy_above_hull_meV_per_atom": 22, "magnetic_order": "none"}, "notes_on_the_results": {"notes": ["At Sn1, a coarser mesh of k-points changes the quadrupole splitting by 0.02 mm/s.", "By Löwdin's projections, Sn1's valence shell holds 1.34 s and 3.50 p electrons, of which the p orbital along the axis of Vzz holds 1.17 electrons, and the two across it 1.16 each on average; Sn2's valence shell holds 1.40 s and 2.90 p electrons, of which the p orbital along the axis of Vzz holds 1.21 electrons, and the two across it 0.84 each on average. These counts move charge from anions to cations, so they compare only between sites with like neighbours, and to about 0.03 electron. In our tests such counts followed large changes of a gradient, but not always those of about 10%. In a few test crystals an s electron was worth about +3.6 mm/s of shift, and a p electron −0.4.", "The remaining notes are on the crystal's structure and ground state.", "Another structure of this formula, one from OQMD in space group Cmmm too but with its atoms arranged differently, lies 20 meV per atom below the crystal."]}, "run_times": {"this_property": ["r²SCAN single point with electric field gradients, 2 runs (12 atoms): 9 s (288 k-points) and 20 s (640 k-points) on 16 vCPUs.", "r²SCAN single point (12 atoms, 288 k-points): 17 s on 16 vCPUs (AMD EPYC).", "Together these used 12 vCPU-minutes."]}}